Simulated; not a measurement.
{"property": "XPS core-level shifts at a defect", "host": "bixbyite Y₂O₃", "formula": "Y2O3", "space_group": "Ia-3", "defect": "Ge on a site of Y next to Ge on a site of Y", "symbol": "Ge_Y–Ge_Y(0)", "charge": 0, "series": ["Core-level shifts of Ge in bixbyite Y₂O₃", "Core-level shifts of the host's atoms around a guest on a site of Y next to Ge on a site of Y in bixbyite Y₂O₃"], "method": "Every value is calculated by DFT, and not measured, in the plane-wave PAW program VASP 6.6.1. The cell has 160 sites, on a lattice from r²SCAN in our DFT code, with one mean-value k-point, a cutoff of 410 eV, a finer grid for the density than usual and the PAW files Ge_d_GW, O and Y_sv. The start is the lowest state of this charge in an earlier search of many sites, shapes and spins, in r²SCAN and HSE06. Its relaxation is in the meta-GGA r²SCAN, as a closed shell. That state's bonds, charges and core levels are used to choose at most three atoms, within 5.5 Å of the defect. On that structure, r²SCAN, the screened hybrid HSE06 and the GGA PBEsol give each one's binding energy as the difference of two total energies (ΔSCF), without and with a whole core hole. Its electron leaves the cell, the valence electrons relax, and the atoms and the other core electrons are held. The hole has no spin, and there is no spin–orbit coupling. Such an energy holds a constant of the PAW file, so only its shift is given, from a reference in the same supercell. Our own code aligns each cell with the perfect one by its far atoms' core levels, and takes out the potential of a charged defect's images, as Kumagai and Oba's point charges (Phys. Rev. B 89, 195205) in the crystal's calculated static permittivity. Bader charges are from critic2, with the smooth valence density summed in the whole density's basins, so they can differ from all-electron ones. The warm-ups start from neutral atoms' density, which in a charged cell draws a harmless warning from VASP's mixer (BRMIX).", "definitions": "A positive shift is to a higher binding energy. It's that between two peaks of one sample, with one Fermi level, in the limit of few defects. A defect that moves the Fermi level also moves all the peaks together, which isn't counted. A charged defect's own potential is counted, with no screening by free carriers or by a nearby defect of the other sign. The initial-state part is from the Kohn–Sham core level in the ground state, and the screening part is the rest, which is negative where the electrons screen the hole better than at the reference. The final state is the one that an SCF with a closed shell reached, and there are no satellites, widths or intensities. Few atoms lie beside a dilute defect, so a shift doesn't show that its peak could be seen. A small v is a vacancy.", "lab_check": "This method missed its lab check, whose mark was a mean miss of 25%. On 36 shifts of a host's atom with one or two known bonds changed, r²SCAN's mean miss was 0.63 eV, or 56% of the measured shifts' mean size (59% in HSE06 and 52% in PBEsol). Of the 34 that were measured at 0.3 eV or more, it gave 33 the right sign and 1 almost no shift, but it gave the smaller shift of Si–H in silicon the wrong sign. All are lines of O, C, Si, Ge or As, so no metal's line was checked, and none was measured at a lone defect in a bulk crystal. They are of the same bond at a surface, at an interface or in a film, where its strain, screening and charge differ. Our shift was too large in 13 of the 14 where our defect was charged (mostly O–H), and too small in 15 of the 22 where it was neutral. On 6 shifts between two forms of a guest, mostly in heavily doped or implanted samples, r²SCAN's mean miss was 2.55 eV (89%), with every sign right. Most of that miss is from two shifts in SiO₂ between forms of opposite charge, which it made about 2.5 times too large.", "known_error": "In our tests in r²SCAN, a cell about twice as large moved 35 shifts at 16 charged defects by a mean 0.02 eV (1.5% of their mean size) and at most 0.08, and 12 shifts at 6 neutral ones by a mean 0.04 eV (6%) and at most 0.15, at a deep defect in silicon. A cutoff of 600 eV with harder PAW files for the light elements moved 20 shifts by a mean 0.01 eV (0.7%). Like atoms' core levels in the perfect cells differ by up to 0.04 eV, and mostly by under 0.01, so a shift of under 0.1 eV means little. Searching 61 defects again, with three times the random moves, found a lower state at 7 of their 183 stable charges (4%).", "lines": [{"line": "Ge 2p", "atom": "Ge1", "which": "the defect's own Ge", "neighbours_in_r²SCAN": "4 O at 1.77 to 1.82 Å", "Bader_charge_in_r²SCAN_e": 2.39, "against": "the line of Ge_Y(+1) in the same crystal", "shift_eV": {"r²SCAN": -0.41, "HSE06": -0.42, "PBEsol": -0.38}, "agreement_between_methods": "The three methods agree on the sign. They span 0.04 eV, or 10% of their mean size.", "parts_in_r²SCAN_eV": {"initial_state": -0.43, "screening": 0.02}, "alignment_and_images_included_in_r²SCAN_eV": -0.26, "reference_sites_in_r²SCAN": [{"neighbours": "4 O at 1.82 Å", "Bader_charge_e": 2.39}]}, {"line": "Ge 2p", "atom": "Ge2", "which": "the defect's own Ge", "neighbours_in_r²SCAN": "3 O at 1.91 to 2.04 Å", "Bader_charge_in_r²SCAN_e": 1.28, "against": "the line of Ge_Y(+1) in the same crystal", "shift_eV": {"r²SCAN": -1.76, "HSE06": -1.79, "PBEsol": -1.61}, "agreement_between_methods": "The three methods agree on the sign. They span 0.18 eV, or 10% of their mean size.", "parts_in_r²SCAN_eV": {"initial_state": -1.64, "screening": -0.12}, "alignment_and_images_included_in_r²SCAN_eV": -0.26, "reference_sites_in_r²SCAN": [{"neighbours": "4 O at 1.82 Å", "Bader_charge_e": 2.39}]}, {"line": "O 1s", "atom": "O3", "which": "the O whose bonds the defect changes most, or one of several such, which is on or near a site of its own, 1.8 Å from the nearest part of the defect", "neighbours_in_r²SCAN": "1 Ge at 1.77 Å and 2 Y at 2.38 to 2.47 Å", "Bader_charge_in_r²SCAN_e": -1.36, "against": "the line of O in the perfect crystal", "shift_eV": {"r²SCAN": 0.47, "HSE06": 0.49, "PBEsol": 0.44}, "agreement_between_methods": "The three methods agree on the sign. They span 0.05 eV, or 11% of their mean size.", "parts_in_r²SCAN_eV": {"initial_state": 0.49, "screening": -0.02}, "alignment_and_images_included_in_r²SCAN_eV": -0.04, "reference_sites_in_r²SCAN": [{"neighbours": "4 Y at 2.25 to 2.33 Å", "Bader_charge_e": -1.47}]}], "structure_in_r²SCAN": {"shape": "One Ge lies 0.37 Å from a 6-fold site of Y, with 4 O at 1.77 to 1.82 Å. One Ge lies 0.39 Å from a 6-fold site of Y, with 3 O at 1.91 to 2.04 Å. Those two atoms are 3.83 Å apart. The site of Y that holds Ge is of kind 2 of 2, which has 6 O at 2.25 to 2.33 Å in the perfect crystal. The site of Y that holds Ge is of kind 1 of 2, which has 6 O at 2.28 Å in the perfect crystal.", "largest_force_eV_per_Å": 0.03, "triplet_above_the_closed_shell_at_this_structure_and_k_point_eV": 3.36, "nearest_and_most_shifted_atoms": {"columns": "atom, x, y and z (Å from the defect's middle), Bader charge (e), and initial-state shift (eV; Ge 2p, O 1s and Y 3d) from its own site in the perfect crystal, or for one of the defect's own atoms from its reference", "rows": ["Ge1 1.245 0.169 -1.447 +2.39 -0.43", "Ge2 -1.245 -0.169 1.447 +1.28 -1.64", "O3 0.614 1.440 -0.390 -1.36 +0.49", "O4 2.415 1.032 -2.530 -1.41 +0.97", "O5 0.340 -0.967 -2.547 -1.39 +1.10", "O6 2.339 -0.839 -0.391 -1.41 +1.06", "O7 -0.605 -1.488 0.225 -1.39 +0.13", "O8 -2.771 -1.190 2.254 -1.42 +0.40", "O9 -0.024 -1.014 2.846 -1.43 +0.27", "O10 -0.526 1.833 -2.911 -1.43 -0.51", "O11 -2.741 1.890 2.832 -1.42 -0.74", "O12 -2.912 1.338 -0.425 -1.43 -0.68", "Y13 1.199 -2.224 1.289 +2.20 +0.10", "Y14 -1.425 -2.569 3.614 +2.20 -0.05", "Y15 -3.707 0.202 3.879 +2.21 -0.01", "Y16 1.190 2.447 -4.089 +2.20 -0.10", "Y17 1.279 -2.841 -4.017 +2.20 +0.43"]}, "references": {"Ge_Y(+1)": "One Ge lies on a 6-fold site of Y, with 4 O at 1.82 Å. The site of Y that holds Ge is of kind 2 of 2, which has 6 O at 2.25 to 2.33 Å in the perfect crystal."}, "primitive_cell_Å": ["5.3045 5.3045 5.3045", "5.3045 -5.3045 -5.3045", "-5.3045 5.3045 -5.3045"], "supercell_matrix": [[-1, 1, 0], [0, -1, 1], [1, 2, 1]], "nearest_image_Å": 15}, "run_times": ["r²SCAN relaxation in VASP, with core levels and a triplet's single point, 2 runs (160 atoms): 1,400 to 3,398 s each on 16 vCPUs (AMD EPYC).", "r²SCAN relaxation of the perfect cell in VASP, with core levels (160 atoms): 748 s on 16 vCPUs (AMD EPYC).", "r²SCAN single point in VASP, and its Bader charges in critic2, 3 runs (160 atoms): 571 to 1,003 s each on 16 vCPUs (AMD EPYC).", "r²SCAN single points without a core hole and with each, in VASP, from a semilocal warm-up, 3 runs (160 atoms): 994 to 1,689 s each on 16 vCPUs (AMD EPYC, Intel Xeon).", "HSE06 single point without a core hole, in VASP, from a semilocal warm-up, 3 runs (160 atoms): 3,912 to 5,679 s each on 16 vCPUs (AMD EPYC, Intel Xeon).", "HSE06 single point with a core hole, in VASP, from a semilocal warm-up, 5 runs (160 atoms): 2,939 to 4,735 s each on 16 vCPUs (AMD EPYC, Intel Xeon).", "PBEsol single points without a core hole and with each, in VASP, from a semilocal warm-up, 3 runs (160 atoms): 345 to 1,172 s each on 16 vCPUs (AMD EPYC).", "PBEsol single point without a core hole, in VASP, from a semilocal warm-up (160 atoms): 372 s on 16 vCPUs (AMD EPYC)."]}